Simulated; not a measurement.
{"formula": "SbTeSe", "space_group": "C2/m", "property": "Seebeck coefficient against doping and temperature", "of": {"carriers": "electrons"}, "method": {"name": "Boltzmann equation at a constant relaxation time, on HSE06's bands with spin–orbit coupling, as our own script fitted them to its levels and r²SCAN's", "program": "The DFT code and BoltzTraP2 26.3.1", "known_error": "In our tests on five undoped semimetals at 300 K, it had the wrong sign in two, and missed the measured coefficients by 8 to 79 μV/K, while it gave another, Fe₂VAl, a false gap of about 1 eV. In later tests with the DFT code on ScAs and WSi₂, whose bands overlap by over 1 eV, it had the right signs, and missed their small coefficients by up to 7 μV/K. In our tests on 16 doped crystals with gaps under 1 eV in r²SCAN, it missed 66 measured coefficients by 20 μV/K in the median, and nine in ten by under 70."}, "notes": ["BoltzTraP2 interpolated the bands from 738 k-points that symmetry leaves distinct, and misses further points near the edges by about 3 meV.", "The undoped values hang on the gap, and the coefficient above all on the assumption that electrons and holes have the same relaxation time.", "Each mass is that of one parabolic band with as many electrons and the same conductivity or Seebeck coefficient. Those are of the electrons alone, and count the undoped crystal's own among them.", "The values without an axis are for grains of all orientations side by side. In so low a symmetry the axes are the conductivity's principal ones, which are found anew at each doping and temperature.", "While one sign of carrier conducts, the coefficient depends on how the relaxation time changes with energy, and not on its length. The second set of values has scattering in proportion to the density of states, which in doped crystals missed measurements by more, nearly always falling short, and sometimes had the wrong sign.", "Doping only moves the Fermi level in the static crystal's bands, which is crude at 10²¹ per cm³. Phonon drag and polarons are left out, and whether the crystal can be so doped or so heated isn't calculated."], "caution": "Some of these results are doubtful; see the notes after them.", "values": {"net_doping_per_cm3": [1e+18, 1e+19, 1e+20, 1e+21], "seebeck_coefficient_microvolt_per_K": {"300 K": [-341, -170, -62, -33], "600 K": [-76, -217, -137, -64], "900 K": [-55, -109, -189, -89]}, "seebeck_coefficient_with_scattering_by_density_of_states_microvolt_per_K": {"300 K": [-293, -120, -11, -24], "600 K": [-179, -174, -40, -36], "900 K": [-138, -140, -78, -43]}, "seebeck_coefficient_by_axis_microvolt_per_K": {"best conducting": {"300 K": [-347, -169, -59, -37], "600 K": [-208, -244, -134, -68], "900 K": [-186, -211, -195, -93]}, "second": {"300 K": [-332, -171, -71, -13], "600 K": [142, -149, -144, -38], "900 K": [156, 85, -163, -61]}, "third": {"300 K": [-286, -172, -76, -25], "600 K": [228, -70, -163, -56], "900 K": [189, 135, -174, -82]}}, "conductivity_over_relaxation_time_1e18_per_ohm_m_s": {"300 K": [0.15, 1.4, 11, 73], "600 K": [0.75, 1.4, 10, 71], "900 K": [3.0, 3.3, 9.7, 69]}, "conductivity_over_relaxation_time_by_axis_1e18_per_ohm_m_s": {"best conducting": {"300 K": [0.36, 3.4, 27, 170], "600 K": [1.5, 3.3, 25, 170], "900 K": [5.7, 6.7, 23, 170]}, "second": {"300 K": [0.049, 0.45, 3.8, 24], "600 K": [0.39, 0.53, 3.7, 22], "900 K": [1.8, 1.7, 3.6, 21]}, "third": {"300 K": [0.03, 0.27, 2.3, 22], "600 K": [0.37, 0.37, 2.4, 21], "900 K": [1.6, 1.5, 2.6, 20]}}, "undoped_seebeck_coefficient_microvolt_per_K": {"300 K": -62, "600 K": -35, "900 K": -48}, "undoped_seebeck_coefficient_with_scattering_by_density_of_states_microvolt_per_K": {"300 K": -191, "600 K": -169, "900 K": -138}, "undoped_seebeck_coefficient_by_axis_microvolt_per_K": {"best conducting": {"300 K": -230, "600 K": -182, "900 K": -183}, "second": {"300 K": 322, "600 K": 191, "900 K": 164}, "third": {"300 K": 133, "600 K": 252, "900 K": 194}}, "undoped_conductivity_over_relaxation_time_1e18_per_ohm_m_s": {"300 K": 0.03, "600 K": 0.72, "900 K": 3.0}, "undoped_conductivity_over_relaxation_time_by_axis_1e18_per_ohm_m_s": {"best conducting": {"300 K": 0.057, "600 K": 1.4, "900 K": 5.7}, "second": {"300 K": 0.018, "600 K": 0.4, "900 K": 1.8}, "third": {"300 K": 0.014, "600 K": 0.39, "900 K": 1.6}}, "undoped_carriers_of_each_sign_per_cm3": {"300 K": 1.2e+17, "600 K": 3.7e+18, "900 K": 1.9e+19}, "fermi_level_above_the_conduction_band_bottom_eV": {"300 K": [-0.04, 0.03, 0.19, 0.45], "600 K": [-0.07, -0.01, 0.16, 0.44], "900 K": [-0.04, -0.02, 0.12, 0.43]}, "conductivity_mass_in_electron_masses": {"300 K": [0.2, 0.21, 0.26, 0.39], "600 K": [0.23, 0.23, 0.27, 0.4], "900 K": [0.27, 0.28, 0.3, 0.41]}, "seebeck_mass_in_electron_masses": {"300 K": [0.34, 0.34, 0.45, 1.1], "600 K": [0.4, 0.42, 0.58, 1.1], "900 K": [0.57, 0.58, 0.7, 1.0]}, "highest_power_factor_over_relaxation_time_1e10_W_per_m_K2_s": {"300 K": 13, "600 K": 35, "900 K": 60}, "doping_at_that_power_factor_per_cm3": {"300 K": 4e+20, "600 K": 5e+20, "900 K": 6e+20}, "seebeck_coefficient_at_that_power_factor_microvolt_per_K": {"300 K": -58, "600 K": -93, "900 K": -119}, "with_a_coefficient_of_at_least_100_microvolt_per_K": {"highest_power_factor_over_relaxation_time_1e10_W_per_m_K2_s": {"300 K": 4.1, "600 K": 35}, "doping_at_that_power_factor_per_cm3": {"300 K": 2e+19, "600 K": 4e+20}, "seebeck_coefficient_at_that_power_factor_microvolt_per_K": {"300 K": -125, "600 K": -100}}, "gap_of_these_bands_eV": 0.21}, "structure": {"cell": {"a": 14.282, "b": 4.186, "c": 6.737, "beta": 114.72}, "sites": [["Sb", "4i", 0.2295, 0, 0.2387], ["Te", "4i", 0.4181, 0, 0.0624], ["Se", "4i", 0.1349, 0, 0.4889]], "relaxed_in": "r²SCAN+rVV10", "starting_structure": "a calculated one from the Alexandria database"}, "ground_state": {"method": "r²SCAN+rVV10", "program": "dft", "energy_above_hull_meV_per_atom": 48, "magnetic_order": "none"}, "notes_on_the_results": {"notes": ["The bands are r²SCAN's, corrected by a fit to HSE06's own levels at 56 k-points. Near the edges the fit misses a point that is left out of it by about 9 meV, on average.", "The bands have a gap of 0.21 eV, against an overlap of 0.03 eV in r²SCAN with spin–orbit coupling. HSE06 was made self-consistent on a thin k-mesh, which can widen a narrow gap by about 0.05 eV.", "Within 0.3 eV of their bottom, the conduction bands have minima at the zone-boundary point k = (1, 0, −0.5) (one valley), at a point near k = (1, 0.42, −0.5) (2 valleys, 0.22 eV higher) and at a point near k = (0.68, 0.26, 0.35) (4 valleys, 0.28 eV higher). Here k is in the reciprocal axes of the conventional cell. Valleys with a barrier of under 15 meV between them count as one.", "If the real crystal has a gap, even HSE06 may leave it too narrow or closed, since the structure was relaxed without one, which can move the bonds that set it.", "The undoped crystal's own electrons and holes change the coefficient by 10 μV/K or more up to 10¹⁸ per cm³ at 300 K, up to 10¹⁹ at 600 K and up to 10²⁰ at 900 K, and the second set's often at heavier doping and lower temperature too. Those values hang on the gap, and on giving electrons and holes the same relaxation time.", "The highest power factor is sought among the dopings of 10¹⁷ to 10²¹ per cm³ that give the coefficient the carriers' own sign, and leave the Fermi level within 0.5 eV of the gap. At 300 and 600 K its coefficient is under 100 μV/K in size, so the carriers' own conduction of heat would leave a poor thermoelectric.", "The remaining notes are on the crystal's structure and ground state.", "The ground state's bands, in r²SCAN+rVV10, touch or overlap only slightly, and that functional can close a real gap."]}, "run_times": {"this_property": ["r²SCAN single point (6 atoms, 48 k-points): 10 s on 4 vCPUs (AMD EPYC 7R32).", "r²SCAN single point (6 atoms, 192 k-points): 11 s on 4 vCPUs (AMD EPYC).", "r²SCAN single point with band energies, 2 runs (6 atoms, 135 k-points): 9 s (bands at 205 k-points) and 23 s (bands at 1,133 k-points) on 16 vCPUs (AMD EPYC).", "r²SCAN single point with band energies, 3 runs (6 atoms, 135 k-points): from 8 s (bands at 10 k-points) to 17 s (bands at 79 k-points) on 4 vCPUs (AMD EPYC), summing to 36 s.", "r²SCAN+SOC single point with band energies, 11 runs (6 atoms, 120 k-points): from 9 s (bands at 4 k-points) to 27 s (bands at 131 k-points) on 16 vCPUs (AMD EPYC), summing to 3.3 min.", "Gaussian-process model of a hybrid's correction to the bands, 4 runs: 2 to 3 s each on 4 vCPUs (AMD EPYC), summing to 9 s.", "HSE06+SOC single point with band energies, 3 runs (6 atoms, 30 k-points, light settings): from 52 s (bands at 18 k-points) to 63 s (bands at 13 k-points) on 16 vCPUs (AMD EPYC), summing to 2.8 min.", "BoltzTraP2, band interpolation and Boltzmann transport (6 atoms, 4 bands, 738 irreducible k-points): 34 s on 4 vCPUs (AMD EPYC).", "BoltzTraP2, band interpolation and search for valleys (6 atoms, 4 bands, 738 irreducible k-points): 30 s on 4 vCPUs (AMD EPYC).", "Together these used 1.9 vCPU-hours."]}}